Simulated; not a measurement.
{"formula": "Sc3GaTe6", "space_group": "Cmc2_1", "property": "doping limits", "method": {"name": "r²SCAN+rVV10 supercells of the charged native defects, at one k-point, corrected for their size, and set against HSE06's band edges", "program": "VASP 6.6.1, with our DFT code for the band edges and the permittivity, and pydefect 0.10.1 for the correction", "known_error": "Where two crystals' limits differed by 0.75 eV or more, the one with the lower value had reached the higher measured carrier density in 26 of 26 p-type pairs, mostly against three oxides, and 36 of 47 n-type ones, and in wide gaps the limits can be too hopeful by 0.7 eV or more."}, "notes": ["A limit is the Fermi level at which the first of these native defects costs nothing, and says nothing of whether a dopant dissolves or is shallow.", "The remaining notes are on the crystal's structure and ground state.", "Without spin–orbit coupling, a narrow gap in r²SCAN+rVV10 of a compound of Sb, Te, Hg or Tl can be too wide as well as too narrow."], "caution": "Some of these results are doubtful; see the notes after them.", "structure": {"cell": {"a": 11.577, "b": 14.314, "c": 6.951}, "sites": [["Sc", "4a", 0, 0.0924, 0], ["Sc", "8b", 0.1815, 0.4036, 0.11], ["Ga", "4a", 0, 0.2938, 0.6392], ["Te", "4a", 0, 0.2793, 0.267], ["Te", "4a", 0, 0.462, 0.7975], ["Te", "8b", 0.1648, 0.039, 0.3017], ["Te", "8b", 0.1721, 0.225, 0.8374]], "relaxed_in": "r²SCAN+rVV10", "starting_structure": "a calculated one from the Alexandria database"}, "values": {"host_band_gap_eV": 1.05, "p_type_limit_above_valence_band_eV": -0.27, "n_type_limit_below_conduction_band_eV": 0.18, "growth_for_these_limits": "the best for each doping"}, "ground_state": {"method": "r²SCAN+rVV10", "program": "our DFT code", "energy_above_hull_meV_per_atom": 108, "magnetic_order": "none"}, "notes_on_the_results": {"notes": ["The limits are from vacancies of Sc, Ga and Te; interstitial Sc, Ga and Te; the antisites Te on Sc, Te on Ga, Sc on Te, Ga on Te and Ga on Sc. Of the sites of Te, only three were calculated. Net charges are in brackets, with any spin. With its electrons paired, each is taken at its usual charges, or, if it has none, at growing charges of both signs, up to one that is too great for it, and beyond 4 only as far as its ions' full charges lead. Unpaired electrons are tried where one of those states has a level for them. A listed state needn't be the defect's stable one anywhere in the gap, and at a high charge may include carriers that the host traps beside it. The supercell has 60 atoms, and its images lie 11.5 Å apart. There, at one mean-value k-point, away from Γ, VASP relaxed 108 defect structures with PBEsol, and then, with r²SCAN+rVV10, each defect's best at each charge that it held. A relaxation stops, often at its first step in the second functional, once it is predicted to gain under 4 meV more in the first or 8 meV in the second, and that gain is counted. One that runs out of steps may have up to 50 meV left. The size correction (after Kumagai and Oba) uses a static permittivity of 18 to 20 by axis.", "Aligned by the mean electrostatic potential, HSE06's valence-band top lies 0.17 eV below r²SCAN+rVV10's, and its conduction-band bottom 0.23 eV above r²SCAN+rVV10's, whose gap is 0.65 eV with the supercell's settings. These values leave out spin–orbit coupling, which narrows the ground state's gap by 0.07 eV. The chemical potentials are bounded by the crystal's competing phases, calculated in our DFT code with r²SCAN+rVV10 at 0 K. Any lower form of its own formula is ignored. These energies put the crystal 108 meV per atom above its competing phases of other formulas, so it is taken as level with them, which narrows the chemical potentials' range or fixes them. No growth is in equilibrium with so unstable a crystal. Its own atoms' chemical potentials are on average 0.11 eV higher than those that are used, and one element's may be many times that, which could shift a limit either way.", "p-type limit: −0.27 eV, counted from the valence-band top into the gap, and so inside the band. Only with the Fermi level there would Te on Sc (+) and the Te vacancy (2+) cost nothing. By HSE06's edges that is too near the edge to tell whether p-type doping is hindered. This is with chemical potentials, counted from the elements at 0 K, of −3.55 eV for Sc, −0.94 eV for Ga and −0.03 eV for Te, in equilibrium with solid Sc₂Te₃ from the Materials Project and solid ScGaTe₃ (structure by analogy).", "In that growth, with the Fermi level at the valence-band top, the formation energies, in the order in which the donors would pin it, are 0.27 eV for Te on Sc (+), 0.54 eV for the Te vacancy (2+), 1.55 eV for interstitial Sc (3+), 1.63 eV for interstitial Ga (3+), 1.72 eV for Ga on Te (3+), 2.98 eV for Sc on Te (5+), 2.90 eV for Sc on Te (4+, spin 1/2), 1.66 eV for interstitial Sc (2+, spin 1/2), 3.05 eV for Sc on Te (3+), 1.08 eV for Te on Ga (+), 2.33 eV for Ga on Te (2+, spin 1/2), 1.27 eV for interstitial Ga (+), 2.28 eV for Ga on Te (+) and 3.80 eV for Sc on Te (+). Where a defect costs more at a greater charge, by these energies it never takes that charge with the Fermi level in the gap. Te on Sc (+) has 7 Te at 2.98 to 3.22 Å, where Sc had 7 Te at 2.94 to 3.26 Å.", "n-type limit: 0.18 eV, counted from the conduction-band bottom into the gap. With the Fermi level there, the Sc vacancy (3−) costs nothing. By HSE06's edges that is too near the edge to tell whether n-type doping is hindered. This is with chemical potentials, counted from the elements at 0 K, of −3.13 eV for Sc, −0.51 eV for Ga and −0.32 eV for Te, in equilibrium with solid Sc₂Te₃ from the Materials Project, solid ScGaTe₃ (structure by analogy) and solid GaTe from the Materials Project.", "In that growth, with the Fermi level at the conduction-band bottom, the formation energies, in the order in which the acceptors would pin it, are −0.54 eV for the Sc vacancy (3−), −0.28 eV for the Ga vacancy (3−), −0.12 eV for Ga on Sc (2−), 0.18 eV for the Sc vacancy (2−, spin 1/2), 0.43 eV for the Ga vacancy (2−, spin 1/2), 0.26 eV for Ga on Sc (−, spin 1/2), 0.60 eV for Te on Sc (−), 2.02 eV for interstitial Te (2−) and 2.38 eV for Ga on Te (−). Around the Sc vacancy (3−), its 7 nearest Te (at first 2.90 to 3.18 Å away) move by up to 0.2 Å outwards and 0.1 Å inwards.", "Te on Sc (3+), Te on Sc (2+), Te on Ga (3+), Te on Ga (2+), Ga on Te (5+) and Ga on Te (4+) are left out, since each doesn't hold that charge here, and takes electrons from the valence band or from distant atoms. The Te vacancy (2−), the Te vacancy (−), interstitial Te (−), Te on Sc (3−), Te on Sc (2−), Sc on Te (−), Ga on Te (3−) and Ga on Te (2−) are left out, since each doesn't hold that charge here, and gives electrons to the conduction band or to distant atoms. Whether a defect holds a charge was tested only in PBEsol or r²SCAN, so a state that is left out might be held with the Fermi level between r²SCAN's band edge and HSE06's. Both limits lie beyond r²SCAN's own band edges, so such a state could pin the Fermi level sooner. A hole or an electron in a wide orbital that is made of a band's own states is taken to move with that band's edge from r²SCAN to HSE06. The formation energies above include that change, which is 0.17 eV for the Sc vacancy (2−, spin 1/2), 0.17 eV for the Ga vacancy (2−, spin 1/2) and 0.46 eV for interstitial Te (2−)."]}, "run_times": {"this_property": ["Our DFT code, r²SCAN single point, 2 runs (20 atoms): 39 s (16 k-points) and 1.7 min (64 k-points) on 4 vCPUs (Intel Xeon).", "Our DFT code, r²SCAN single point with band energies, 2 runs (20 atoms, 48 k-points): 62 s (bands at 20 k-points) and 2.0 min (bands at 67 k-points) on 16 vCPUs (AMD EPYC).", "Our DFT code, r²SCAN single point with band energies, 2 runs (20 atoms): 1.7 min (54 k-points, bands at 4 k-points) and 2.2 min (48 k-points, bands at 7 k-points) on 4 vCPUs (Intel Xeon).", "Our DFT code, HSE06 single point with band energies (20 atoms, 36 k-points, bands at 3 k-points): 5.1 min on 32 vCPUs (Intel Xeon).", "Our DFT code, r²SCAN DFPT Γ-point phonons, permittivity and Born charges with their ground state (20 atoms, 64 k-points, 240-point k-mesh for the field's response in a reduced basis): 1.9 h on 16 vCPUs (AMD EPYC).", "pydefect, finite-size charge corrections, 131 runs: 2 to 3 s each on 4 vCPUs (AMD EPYC), summing to 5.5 min.", "Its runs, timed or not, include those on the perfect crystal, and any on an element, but not those behind its hull of competing phases."]}}